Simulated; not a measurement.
{"material": "amorphous Ta₀.₉Lu₀.₁O₂.₄ on GaN", "family": "amorphous insulators on GaN and silicon carbide", "design": {"channel": "GaN", "host": "Ta", "guest": "Lu", "share": 0.1, "nitrogen": 0}, "what": "one periodic stack of amorphous Ta₀.₉Lu₀.₁O₂.₄ and GaN(0001), with two interfaces", "formula": "Ga120Lu3Ta27H18N120O81", "method": "Quenched from the melt with the learned potential PET-MAD, and partly relaxed in r²SCAN with the channel's inner planes held. The barriers use this stack's line-up, HSE06 edges for the channel, and dielectric-dependent PBE0 edges for the vibrating glass. The channel is two mirrored halves, whose backs are capped with hydrogen and face each other across a gap.", "check_against_measurements": {"summary": "Barriers for holes were compared with 18 photoemission values from three groups, mostly of simple oxides on GaN. A change of insulator within one group's values was 0.63 eV off, against 1.03 eV for predicting no change, but among the metal oxides alone it was hardly better than predicting no change. Barriers for electrons failed the same check (1.6 eV off, no better than no change), and oxynitrides, the interface's own dipole and the other properties are unchecked.", "properties": {"barrier for holes": {"bar": "missed, with an error in a change of 0.63 eV, where 0.5 was allowed and predicting no change gives 1.03", "least_change_taken_as_resolved": "0.65 eV"}}, "failed": {"barrier for electrons": "an error in a change of 1.63 eV, against a bar of 0.50 and 1.60 for predicting no change"}}, "known_limit": "Against 12 measured cases on GaN and SiC, ten of this method's conduction edges were within about 0.8 eV, as often high as low. MgO's was about 3 eV too low, and that of an oxide of Al and Ti 1.5 eV too high. So a change in the barrier for electrons between insulators was no better than predicting none.", "caveats": ["By our own rule, a cell is partly crystallised if its cations' strongest Bragg peak is over half a perfect crystal's. Glassy ones have 0.15 to 0.4 of it, and some lie between.", "The hybrid's gaps of these glasses can miss those of real films by about 2 eV either way. Silica's is 9.9 eV against a measured 8.9 (Afanas'ev and Stesmans, 2000), and MgO's barriers on GaN are 2.3 eV for holes and 0.1 for electrons, against a measured 1.2 and 2.8 (Supardan and colleagues, 2019)."], "against_photoemission": "This very pair wasn't compared. In the check's Ta₂O₅ on GaN, the insulator's conduction edge over the channel's valence edge is 0.78 eV above one group's measured value, and the barrier for holes is 0.44 eV above one group's measured value. This design may miss by another amount.", "quench_ps": 13.8, "partly_crystallised": false, "strongest_bragg_peak_of_the_cations": 0.291, "barriers_ev": {"electrons": 1.135, "holes": 1.361}, "r2scan_gap_at_one_k_point_ev": 2.428, "largest_force_left_ev_angstrom": 0.037, "structure_from_learned_potential": {"lattice_angstrom": [[9.567, 5.524, 0.0], [-9.567, 5.524, 0.0], [0.0, 0.0, 45.621]], "sites_fractional": [["Ga", 0.9926, 0.4944, 0.6178], ["Ga", 0.1675, 0.8292, 0.6193], ["Ga", 0.9934, 0.9923, 0.6155], ["Ga", 0.1627, 0.3317, 0.614], ["Ga", 0.3308, 0.6609, 0.6127], ["Ga", 0.3281, 0.1621, 0.6135], ["Ga", 0.4956, 0.4939, 0.6148], ["Ga", 0.6654, 0.831, 0.6129], ["Ga", 0.5006, 0.003, 0.6134], ["Ga", 0.6618, 0.3305, 0.6152], ["Ga", 0.8285, 0.6622, 0.6125], ["Ga", 0.8313, 0.1646, 0.6157], ["N", 0.1613, 0.662, 0.6029], ["N", 0.329, 0.9952, 0.6011], ["N", 0.1594, 0.1615, 0.6018], ["N", 0.331, 0.4947, 0.5995], ["N", 0.497, 0.8318, 0.6001], ["N", 0.4959, 0.3289, 0.6003], ["N", 0.6604, 0.6618, 0.6004], ["N", 0.8318, 0.9989, 0.6004], ["N", 0.6692, 0.1696, 0.6004], ["N", 0.8282, 0.4957, 0.6007], ["N", 0.0003, 0.8298, 0.6015], ["N", 0.9963, 0.3313, 0.6013], ["Ga", 0.165, 0.6664, 0.5592], ["Ga", 0.3321, 0.9984, 0.5584], ["Ga", 0.1654, 0.1659, 0.5584], ["Ga", 0.3334, 0.4992, 0.5575], ["Ga", 0.4997, 0.8333, 0.5577], ["Ga", 0.5001, 0.333, 0.5579], ["Ga", 0.6654, 0.6657, 0.5577], ["Ga", 0.8337, 0.0006, 0.558], ["Ga", 0.6678, 0.1677, 0.558], ["Ga", 0.8329, 0.4987, 0.5582], ["Ga", 0.0012, 0.8335, 0.5586], ["Ga", 0.9992, 0.3335, 0.5586], ["N", 0.0, 0.5, 0.5441], ["N", 0.1667, 0.8333, 0.5441], ["N", 0.0, 0.0, 0.5441], ["N", 0.1667, 0.3333, 0.5441], ["N", 0.3333, 0.6667, 0.5441], ["N", 0.3333, 0.1667, 0.5441], ["N", 0.5, 0.5, 0.5441], ["N", 0.6667, 0.8333, 0.5441], ["N", 0.5, 0.0, 0.5441], ["N", 0.6667, 0.3333, 0.5441], ["N", 0.8333, 0.6667, 0.5441], ["N", 0.8333, 0.1667, 0.5441], ["Ga", 0.0, 0.5, 0.5012], ["Ga", 0.1667, 0.8333, 0.5012], ["Ga", 0.0, 0.0, 0.5012], ["Ga", 0.1667, 0.3333, 0.5012], ["Ga", 0.3333, 0.6667, 0.5012], ["Ga", 0.3333, 0.1667, 0.5012], ["Ga", 0.5, 0.5, 0.5012], ["Ga", 0.6667, 0.8333, 0.5012], ["Ga", 0.5, 0.0, 0.5012], ["Ga", 0.6667, 0.3333, 0.5012], ["Ga", 0.8333, 0.6667, 0.5012], ["Ga", 0.8333, 0.1667, 0.5012], ["N", 0.1667, 0.6667, 0.4871], ["N", 0.3333, 1.0, 0.4871], ["N", 0.1667, 0.1667, 0.4871], ["N", 0.3333, 0.5, 0.4871], ["N", 0.5, 0.8333, 0.4871], ["N", 0.5, 0.3333, 0.4871], ["N", 0.6667, 0.6667, 0.4871], ["N", 0.8333, 1.0, 0.4871], ["N", 0.6667, 0.1667, 0.4871], ["N", 0.8333, 0.5, 0.4871], ["N", 0.0, 0.8333, 0.4871], ["N", 1.0, 0.3333, 0.4871], ["Ga", 0.1667, 0.6667, 0.4442], ["Ga", 0.3333, 1.0, 0.4442], ["Ga", 0.1667, 0.1667, 0.4442], ["Ga", 0.3333, 0.5, 0.4442], ["Ga", 0.5, 0.8333, 0.4442], ["Ga", 0.5, 0.3333, 0.4442], ["Ga", 0.6667, 0.6667, 0.4442], ["Ga", 0.8333, 1.0, 0.4442], ["Ga", 0.6667, 0.1667, 0.4442], ["Ga", 0.8333, 0.5, 0.4442], ["Ga", 0.0, 0.8333, 0.4442], ["Ga", 1.0, 0.3333, 0.4442], ["N", 0.0, 0.5, 0.4302], ["N", 0.1667, 0.8333, 0.4302], ["N", 0.0, 0.0, 0.4302], ["N", 0.1667, 0.3333, 0.4302], ["N", 0.3333, 0.6667, 0.4302], ["N", 0.3333, 0.1667, 0.4302], ["N", 0.5, 0.5, 0.4302], ["N", 0.6667, 0.8333, 0.4302], ["N", 0.5, 0.0, 0.4302], ["N", 0.6667, 0.3333, 0.4302], ["N", 0.8333, 0.6667, 0.4302], ["N", 0.8333, 0.1667, 0.4302], ["Ga", 0.0, 0.5, 0.3873], ["Ga", 0.1667, 0.8333, 0.3873], ["Ga", 0.0, 0.0, 0.3873], ["Ga", 0.1667, 0.3333, 0.3873], ["Ga", 0.3333, 0.6667, 0.3873], ["Ga", 0.3333, 0.1667, 0.3873], ["Ga", 0.5, 0.5, 0.3873], ["Ga", 0.6667, 0.8333, 0.3873], ["Ga", 0.5, 0.0, 0.3873], ["Ga", 0.6667, 0.3333, 0.3873], ["Ga", 0.8333, 0.6667, 0.3873], ["Ga", 0.8333, 0.1667, 0.3873], ["N", 0.1667, 0.6667, 0.3733], ["N", 0.3333, 1.0, 0.3733], ["N", 0.1667, 0.1667, 0.3733], ["N", 0.3333, 0.5, 0.3733], ["N", 0.5, 0.8333, 0.3733], ["N", 0.5, 0.3333, 0.3733], ["N", 0.6667, 0.6667, 0.3733], ["N", 0.8333, 1.0, 0.3733], ["N", 0.6667, 0.1667, 0.3733], ["N", 0.8333, 0.5, 0.3733], ["N", 0.0, 0.8333, 0.3733], ["N", 1.0, 0.3333, 0.3733], ["H", 0.3333, 1.0, 0.3509], ["H", 0.1667, 0.1667, 0.3509], ["H", 0.3333, 0.5, 0.3509], ["H", 0.5, 0.8333, 0.3509], ["H", 0.6667, 0.6667, 0.3509], ["H", 0.6667, 0.1667, 0.3509], ["H", 0.8333, 0.5, 0.3509], ["H", 0.0, 0.8333, 0.3509], ["H", 1.0, 0.3333, 0.3509], ["Ga", 0.0062, 0.5082, 0.0014], ["Ga", 0.1711, 0.8398, 0.0006], ["Ga", 0.0039, 0.006, 0.9987], ["Ga", 0.171, 0.3398, 0.9993], ["Ga", 0.3368, 0.6702, 0.0015], ["Ga", 0.3349, 0.1696, 0.9994], ["Ga", 0.503, 0.5017, 0.0024], ["Ga", 0.6697, 0.8367, 0.9993], ["Ga", 0.5028, 0.008, 0.9991], ["Ga", 0.6698, 0.3373, 0.0008], ["Ga", 0.8396, 0.6719, 0.0022], ["Ga", 0.8394, 0.1717, 0.9993], ["N", 0.173, 0.675, 0.0152], ["N", 0.3361, 0.0052, 0.0143], ["N", 0.17, 0.1725, 0.0134], ["N", 0.3364, 0.5022, 0.0148], ["N", 0.5046, 0.8407, 0.0128], ["N", 0.5004, 0.3333, 0.0146], ["N", 0.6704, 0.6712, 0.0149], ["N", 0.8363, 0.0027, 0.0131], ["N", 0.6729, 0.1707, 0.0136], ["N", 0.8362, 0.5031, 0.0145], ["N", 0.0042, 0.8407, 0.0143], ["N", 0.0046, 0.3397, 0.0138], ["Ga", 0.1677, 0.6681, 0.0574], ["Ga", 0.3338, 0.0008, 0.0568], ["Ga", 0.1673, 0.1675, 0.0564], ["Ga", 0.3332, 0.4996, 0.0573], ["Ga", 0.5011, 0.8349, 0.0563], ["Ga", 0.4995, 0.3325, 0.0571], ["Ga", 0.6673, 0.6677, 0.0573], ["Ga", 0.834, 0.0002, 0.0563], ["Ga", 0.6678, 0.1669, 0.0565], ["Ga", 0.8335, 0.5, 0.0572], ["Ga", 0.001, 0.8351, 0.057], ["Ga", 0.0007, 0.334, 0.0566], ["N", 0.0, 0.5, 0.071], ["N", 0.1667, 0.8333, 0.071], ["N", 0.0, 0.0, 0.071], ["N", 0.1667, 0.3333, 0.071], ["N", 0.3333, 0.6667, 0.071], ["N", 0.3333, 0.1667, 0.071], ["N", 0.5, 0.5, 0.071], ["N", 0.6667, 0.8333, 0.071], ["N", 0.5, 0.0, 0.071], ["N", 0.6667, 0.3333, 0.071], ["N", 0.8333, 0.6667, 0.071], ["N", 0.8333, 0.1667, 0.071], ["Ga", 0.0, 0.5, 0.1139], ["Ga", 0.1667, 0.8333, 0.1139], ["Ga", 0.0, 0.0, 0.1139], ["Ga", 0.1667, 0.3333, 0.1139], ["Ga", 0.3333, 0.6667, 0.1139], ["Ga", 0.3333, 0.1667, 0.1139], ["Ga", 0.5, 0.5, 0.1139], ["Ga", 0.6667, 0.8333, 0.1139], ["Ga", 0.5, 0.0, 0.1139], ["Ga", 0.6667, 0.3333, 0.1139], ["Ga", 0.8333, 0.6667, 0.1139], ["Ga", 0.8333, 0.1667, 0.1139], ["N", 0.1667, 0.6667, 0.1279], ["N", 0.3333, 1.0, 0.1279], ["N", 0.1667, 0.1667, 0.1279], ["N", 0.3333, 0.5, 0.1279], ["N", 0.5, 0.8333, 0.1279], ["N", 0.5, 0.3333, 0.1279], ["N", 0.6667, 0.6667, 0.1279], ["N", 0.8333, 1.0, 0.1279], ["N", 0.6667, 0.1667, 0.1279], ["N", 0.8333, 0.5, 0.1279], ["N", 0.0, 0.8333, 0.1279], ["N", 1.0, 0.3333, 0.1279], ["Ga", 0.1667, 0.6667, 0.1708], ["Ga", 0.3333, 1.0, 0.1708], ["Ga", 0.1667, 0.1667, 0.1708], ["Ga", 0.3333, 0.5, 0.1708], ["Ga", 0.5, 0.8333, 0.1708], ["Ga", 0.5, 0.3333, 0.1708], ["Ga", 0.6667, 0.6667, 0.1708], ["Ga", 0.8333, 1.0, 0.1708], ["Ga", 0.6667, 0.1667, 0.1708], ["Ga", 0.8333, 0.5, 0.1708], ["Ga", 0.0, 0.8333, 0.1708], ["Ga", 1.0, 0.3333, 0.1708], ["N", 0.0, 0.5, 0.1848], ["N", 0.1667, 0.8333, 0.1848], ["N", 0.0, 0.0, 0.1848], ["N", 0.1667, 0.3333, 0.1848], ["N", 0.3333, 0.6667, 0.1848], ["N", 0.3333, 0.1667, 0.1848], ["N", 0.5, 0.5, 0.1848], ["N", 0.6667, 0.8333, 0.1848], ["N", 0.5, 0.0, 0.1848], ["N", 0.6667, 0.3333, 0.1848], ["N", 0.8333, 0.6667, 0.1848], ["N", 0.8333, 0.1667, 0.1848], ["Ga", 0.0, 0.5, 0.2277], ["Ga", 0.1667, 0.8333, 0.2277], ["Ga", 0.0, 0.0, 0.2277], ["Ga", 0.1667, 0.3333, 0.2277], ["Ga", 0.3333, 0.6667, 0.2277], ["Ga", 0.3333, 0.1667, 0.2277], ["Ga", 0.5, 0.5, 0.2277], ["Ga", 0.6667, 0.8333, 0.2277], ["Ga", 0.5, 0.0, 0.2277], ["Ga", 0.6667, 0.3333, 0.2277], ["Ga", 0.8333, 0.6667, 0.2277], ["Ga", 0.8333, 0.1667, 0.2277], ["N", 0.1667, 0.6667, 0.2418], ["N", 0.3333, 1.0, 0.2418], ["N", 0.1667, 0.1667, 0.2418], ["N", 0.3333, 0.5, 0.2418], ["N", 0.5, 0.8333, 0.2418], ["N", 0.5, 0.3333, 0.2418], ["N", 0.6667, 0.6667, 0.2418], ["N", 0.8333, 1.0, 0.2418], ["N", 0.6667, 0.1667, 0.2418], ["N", 0.8333, 0.5, 0.2418], ["N", 0.0, 0.8333, 0.2418], ["N", 1.0, 0.3333, 0.2418], ["H", 0.3333, 1.0, 0.2641], ["H", 0.1667, 0.1667, 0.2641], ["H", 0.3333, 0.5, 0.2641], ["H", 0.5, 0.8333, 0.2641], ["H", 0.6667, 0.6667, 0.2641], ["H", 0.6667, 0.1667, 0.2641], ["H", 0.8333, 0.5, 0.2641], ["H", 0.0, 0.8333, 0.2641], ["H", 1.0, 0.3333, 0.2641], ["O", 0.5251, 0.1248, 0.8515], ["O", 0.1703, 0.3507, 0.958], ["O", 0.1886, 0.9588, 0.8525], ["Lu", 0.6232, 0.7793, 0.731], ["Ta", 0.2699, 0.924, 0.6876], ["Ta", 0.841, 0.0114, 0.6805], ["O", 0.7969, 0.3448, 0.874], ["O", 0.7282, 0.9699, 0.7529], ["Ta", 0.3581, 0.1216, 0.8602], ["Ta", 0.3894, 0.3259, 0.7881], ["Ta", 0.9186, 0.7591, 0.6818], ["O", 0.2492, 0.385, 0.7949], ["O", 0.8589, 0.1218, 0.8997], ["O", 0.8779, 0.1785, 0.9599], ["O", 0.155, 0.7555, 0.7123], ["O", 0.3352, 0.4912, 0.8555], ["O", 0.8732, 0.6115, 0.709], ["O", 0.3295, 0.1474, 0.6536], ["O", 0.3914, 0.5241, 0.9114], ["Ta", 0.5038, 0.8508, 0.6697], ["Ta", 0.9992, 0.8166, 0.8351], ["O", 0.7369, 0.9343, 0.8165], ["O", 0.4194, 0.729, 0.7557], ["Ta", 0.2027, 0.4466, 0.828], ["Ta", 0.3168, 0.7609, 0.7887], ["Ta", 0.7789, 0.1473, 0.7603], ["O", 0.1324, 0.9774, 0.7055], ["O", 0.6157, 0.1415, 0.9109], ["O", 0.5788, 0.678, 0.8565], ["O", 0.0669, 0.8504, 0.9116], ["O", 0.9979, 0.002, 0.8303], ["O", 0.9175, 0.6649, 0.8612], ["Ta", 0.6993, 0.4894, 0.7446], ["Ta", 0.1693, 0.0214, 0.9309], ["Ta", 0.0572, 0.6856, 0.933], ["O", 0.1861, 0.3653, 0.6538], ["O", 0.6436, 0.113, 0.7888], ["O", 0.4009, 0.8649, 0.7047], ["Ta", 0.4926, 0.4881, 0.8786], ["O", 0.0455, 0.2827, 0.8409], ["Lu", 0.0429, 0.7337, 0.7574], ["O", 0.191, 0.6553, 0.9142], ["O", 0.6748, 0.8129, 0.9586], ["O", 0.8551, 0.1553, 0.6567], ["O", 0.369, 0.2926, 0.8714], ["O", 0.6331, 0.3152, 0.6561], ["O", 0.7944, 0.2552, 0.7276], ["O", 0.0682, 0.7656, 0.8049], ["O", 0.4103, 0.1096, 0.7007], ["O", 0.6696, 0.8452, 0.6535], ["O", 0.7812, 0.1555, 0.8374], ["Ta", 0.0961, 0.0691, 0.7354], ["O", 0.2501, 0.2021, 0.7585], ["O", 0.8444, 0.6827, 0.9611], ["O", 0.8026, 0.6532, 0.653], ["O", 0.9511, 0.9592, 0.6561], ["O", 0.8164, 0.8292, 0.7024], ["O", 0.3327, 0.6413, 0.9622], ["O", 0.6725, 0.6314, 0.9031], ["Ta", 0.516, 0.1964, 0.9367], ["O", 0.3808, 0.656, 0.6519], ["O", 0.1174, 0.1335, 0.9094], ["O", 0.3651, 0.211, 0.8184], ["O", 0.6327, 0.4824, 0.8539], ["O", 0.6479, 0.3324, 0.961], ["Ta", 0.6272, 0.7067, 0.8185], ["O", 0.2734, 0.8656, 0.7641], ["O", 0.57, 0.0219, 0.6513], ["O", 0.9451, 0.1842, 0.7825], ["Ta", 0.4664, 0.2831, 0.68], ["O", 0.4723, 0.4543, 0.6553], ["O", 0.5874, 0.3763, 0.9054], ["O", 0.3212, 0.8562, 0.6538], ["O", 0.972, 0.11, 0.7135], ["O", 0.0352, 0.0407, 0.9582], ["Ta", 0.6794, 0.6585, 0.9438], ["O", 0.4516, 0.6661, 0.7022], ["O", 0.3434, 0.0872, 0.9046], ["O", 0.5144, 0.5266, 0.8016], ["O", 0.5314, 0.5121, 0.9623], ["O", 0.8865, 0.5623, 0.9154], ["O", 0.0034, 0.9178, 0.7581], ["O", 0.3545, 0.3485, 0.7016], ["O", 0.0967, 0.8311, 0.6598], ["Ta", 0.7219, 0.1412, 0.88], ["O", 0.3332, 0.1619, 0.9574], ["O", 0.6612, 0.95, 0.6988], ["O", 0.3852, 0.916, 0.8162], ["O", 0.6705, 0.6358, 0.7495], ["Ta", 0.5773, 0.9848, 0.8246], ["O", 0.0742, 0.3728, 0.9118], ["O", 0.1588, 0.8561, 0.9602], ["Ta", 0.0044, 0.1984, 0.9305], ["Ta", 0.2433, 0.5223, 0.9311], ["O", 0.5988, 0.9533, 0.8652], ["O", 0.4956, 0.0491, 0.9604], ["Ta", 0.2736, 0.6742, 0.7252], ["O", 0.0339, 0.5575, 0.9627], ["O", 0.9578, 0.4784, 0.6563], ["O", 0.1945, 0.5022, 0.7052], ["O", 0.5007, 0.7856, 0.8077], ["O", 0.2021, 0.6084, 0.8168], ["O", 0.6276, 0.3848, 0.7083], ["O", 0.8569, 0.5316, 0.7649], ["Lu", 0.8109, 0.3807, 0.6872], ["Ta", 0.3262, 0.4805, 0.6791], ["O", 0.1567, 0.608, 0.7587], ["Ta", 0.7659, 0.4905, 0.8823], ["Ta", 0.9162, 0.1074, 0.8209], ["O", 0.8124, 0.7435, 0.8169], ["O", 0.5474, 0.349, 0.7669]]}, "structure_after_r2scan": {"lattice_angstrom": [[9.567, 5.524, 0.0], [-9.567, 5.524, 0.0], [0.0, 0.0, 45.621]], "sites_fractional": [["Ga", 0.9904, 0.4925, 0.6186], ["Ga", 0.1675, 0.8299, 0.6189], ["Ga", 0.995, 0.993, 0.6154], ["Ga", 0.1643, 0.3327, 0.6141], ["Ga", 0.3313, 0.6614, 0.6126], ["Ga", 0.3291, 0.1619, 0.6142], ["Ga", 0.4962, 0.494, 0.6146], ["Ga", 0.6662, 0.8316, 0.6129], ["Ga", 0.5016, 0.0038, 0.6138], ["Ga", 0.6609, 0.3305, 0.6137], ["Ga", 0.83, 0.6629, 0.6138], ["Ga", 0.8322, 0.1649, 0.6154], ["N", 0.1603, 0.6608, 0.6033], ["N", 0.33, 0.9956, 0.6012], ["N", 0.1611, 0.1622, 0.602], ["N", 0.3321, 0.4955, 0.5994], ["N", 0.4981, 0.8329, 0.6002], ["N", 0.4946, 0.3286, 0.5999], ["N", 0.6623, 0.6624, 0.6009], ["N", 0.833, 0.9998, 0.6005], ["N", 0.67, 0.1692, 0.6001], ["N", 0.8286, 0.4969, 0.6009], ["N", 0.9999, 0.83, 0.6014], ["N", 0.9973, 0.3314, 0.6015], ["Ga", 0.1645, 0.666, 0.5594], ["Ga", 0.3323, 0.9987, 0.5584], ["Ga", 0.1658, 0.1661, 0.5585], ["Ga", 0.3335, 0.4992, 0.5574], ["Ga", 0.4998, 0.8337, 0.5577], ["Ga", 0.4994, 0.3328, 0.5577], ["Ga", 0.6659, 0.6657, 0.558], ["Ga", 0.8339, 0.0009, 0.558], ["Ga", 0.6678, 0.1674, 0.5578], ["Ga", 0.8332, 0.4995, 0.5584], ["Ga", 0.0007, 0.8332, 0.5586], ["Ga", 0.9994, 0.3337, 0.5587], ["N", 0.0, 0.5, 0.5441], ["N", 0.1667, 0.8333, 0.5441], ["N", 0.0, 0.0, 0.5441], ["N", 0.1667, 0.3333, 0.5441], ["N", 0.3333, 0.6667, 0.5441], ["N", 0.3333, 0.1667, 0.5441], ["N", 0.5, 0.5, 0.5441], ["N", 0.6667, 0.8333, 0.5441], ["N", 0.5, 0.0, 0.5441], ["N", 0.6667, 0.3333, 0.5441], ["N", 0.8333, 0.6667, 0.5441], ["N", 0.8333, 0.1667, 0.5441], ["Ga", 0.0, 0.5, 0.5012], ["Ga", 0.1667, 0.8333, 0.5012], ["Ga", 0.0, 0.0, 0.5012], ["Ga", 0.1667, 0.3333, 0.5012], ["Ga", 0.3333, 0.6667, 0.5012], ["Ga", 0.3333, 0.1667, 0.5012], ["Ga", 0.5, 0.5, 0.5012], ["Ga", 0.6667, 0.8333, 0.5012], ["Ga", 0.5, 0.0, 0.5012], ["Ga", 0.6667, 0.3333, 0.5012], ["Ga", 0.8333, 0.6667, 0.5012], ["Ga", 0.8333, 0.1667, 0.5012], ["N", 0.1667, 0.6667, 0.4871], ["N", 0.3333, 1.0, 0.4871], ["N", 0.1667, 0.1667, 0.4871], ["N", 0.3333, 0.5, 0.4871], ["N", 0.5, 0.8333, 0.4871], ["N", 0.5, 0.3333, 0.4871], ["N", 0.6667, 0.6667, 0.4871], ["N", 0.8333, 1.0, 0.4871], ["N", 0.6667, 0.1667, 0.4871], ["N", 0.8333, 0.5, 0.4871], ["N", 0.0, 0.8333, 0.4871], ["N", 1.0, 0.3333, 0.4871], ["Ga", 0.1667, 0.6667, 0.4442], ["Ga", 0.3333, 1.0, 0.4442], ["Ga", 0.1667, 0.1667, 0.4442], ["Ga", 0.3333, 0.5, 0.4442], ["Ga", 0.5, 0.8333, 0.4442], ["Ga", 0.5, 0.3333, 0.4442], ["Ga", 0.6667, 0.6667, 0.4442], ["Ga", 0.8333, 1.0, 0.4442], ["Ga", 0.6667, 0.1667, 0.4442], ["Ga", 0.8333, 0.5, 0.4442], ["Ga", 0.0, 0.8333, 0.4442], ["Ga", 1.0, 0.3333, 0.4442], ["N", 0.0, 0.5, 0.4302], ["N", 0.1667, 0.8333, 0.4302], ["N", 0.0, 0.0, 0.4302], ["N", 0.1667, 0.3333, 0.4302], ["N", 0.3333, 0.6667, 0.4302], ["N", 0.3333, 0.1667, 0.4302], ["N", 0.5, 0.5, 0.4302], ["N", 0.6667, 0.8333, 0.4302], ["N", 0.5, 0.0, 0.4302], ["N", 0.6667, 0.3333, 0.4302], ["N", 0.8333, 0.6667, 0.4302], ["N", 0.8333, 0.1667, 0.4302], ["Ga", 0.0, 0.5, 0.3873], ["Ga", 0.1667, 0.8333, 0.3873], ["Ga", 0.0, 0.0, 0.3873], ["Ga", 0.1667, 0.3333, 0.3873], ["Ga", 0.3333, 0.6667, 0.3873], ["Ga", 0.3333, 0.1667, 0.3873], ["Ga", 0.5, 0.5, 0.3873], ["Ga", 0.6667, 0.8333, 0.3873], ["Ga", 0.5, 0.0, 0.3873], ["Ga", 0.6667, 0.3333, 0.3873], ["Ga", 0.8333, 0.6667, 0.3873], ["Ga", 0.8333, 0.1667, 0.3873], ["N", 0.1667, 0.6667, 0.3733], ["N", 0.3333, 1.0, 0.3733], ["N", 0.1667, 0.1667, 0.3733], ["N", 0.3333, 0.5, 0.3733], ["N", 0.5, 0.8333, 0.3733], ["N", 0.5, 0.3333, 0.3733], ["N", 0.6667, 0.6667, 0.3733], ["N", 0.8333, 1.0, 0.3733], ["N", 0.6667, 0.1667, 0.3733], ["N", 0.8333, 0.5, 0.3733], ["N", 0.0, 0.8333, 0.3733], ["N", 1.0, 0.3333, 0.3733], ["H", 0.3333, 1.0, 0.3509], ["H", 0.1667, 0.1667, 0.3509], ["H", 0.3333, 0.5, 0.3509], ["H", 0.5, 0.8333, 0.3509], ["H", 0.6667, 0.6667, 0.3509], ["H", 0.6667, 0.1667, 0.3509], ["H", 0.8333, 0.5, 0.3509], ["H", 0.0, 0.8333, 0.3509], ["H", 1.0, 0.3333, 0.3509], ["Ga", 0.0054, 0.5063, 0.001], ["Ga", 0.1707, 0.8384, 0.0005], ["Ga", 0.0038, 0.0047, 0.9987], ["Ga", 0.1704, 0.338, 0.9993], ["Ga", 0.336, 0.6684, 0.0011], ["Ga", 0.3348, 0.1676, 0.9995], ["Ga", 0.5019, 0.4995, 0.0025], ["Ga", 0.669, 0.8348, 0.999], ["Ga", 0.5024, 0.0056, 0.9994], ["Ga", 0.6688, 0.3343, 0.0012], ["Ga", 0.8387, 0.6701, 0.002], ["Ga", 0.8384, 0.1696, 0.9994], ["N", 0.1722, 0.6734, 0.0149], ["N", 0.3353, 0.0034, 0.0145], ["N", 0.17, 0.1712, 0.0134], ["N", 0.3358, 0.5009, 0.0147], ["N", 0.504, 0.8379, 0.0128], ["N", 0.4999, 0.3317, 0.0147], ["N", 0.6699, 0.6694, 0.0148], ["N", 0.8357, 0.0005, 0.0132], ["N", 0.6725, 0.1684, 0.014], ["N", 0.8359, 0.5017, 0.0144], ["N", 0.0036, 0.839, 0.0142], ["N", 0.0042, 0.3383, 0.0138], ["Ga", 0.1675, 0.668, 0.0572], ["Ga", 0.3336, 0.0005, 0.0569], ["Ga", 0.1674, 0.1674, 0.0564], ["Ga", 0.333, 0.4995, 0.0572], ["Ga", 0.5009, 0.8345, 0.0563], ["Ga", 0.4994, 0.3323, 0.0572], ["Ga", 0.6672, 0.6676, 0.0572], ["Ga", 0.8337, 0.9998, 0.0563], ["Ga", 0.6676, 0.1665, 0.0567], ["Ga", 0.8336, 0.5, 0.0571], ["Ga", 0.0009, 0.8349, 0.0569], ["Ga", 0.0006, 0.3338, 0.0566], ["N", 0.0, 0.5, 0.071], ["N", 0.1667, 0.8333, 0.071], ["N", 0.0, 0.0, 0.071], ["N", 0.1667, 0.3333, 0.071], ["N", 0.3333, 0.6667, 0.071], ["N", 0.3333, 0.1667, 0.071], ["N", 0.5, 0.5, 0.071], ["N", 0.6667, 0.8333, 0.071], ["N", 0.5, 0.0, 0.071], ["N", 0.6667, 0.3333, 0.071], ["N", 0.8333, 0.6667, 0.071], ["N", 0.8333, 0.1667, 0.071], ["Ga", 0.0, 0.5, 0.1139], ["Ga", 0.1667, 0.8333, 0.1139], ["Ga", 0.0, 0.0, 0.1139], ["Ga", 0.1667, 0.3333, 0.1139], ["Ga", 0.3333, 0.6667, 0.1139], ["Ga", 0.3333, 0.1667, 0.1139], ["Ga", 0.5, 0.5, 0.1139], ["Ga", 0.6667, 0.8333, 0.1139], ["Ga", 0.5, 0.0, 0.1139], ["Ga", 0.6667, 0.3333, 0.1139], ["Ga", 0.8333, 0.6667, 0.1139], ["Ga", 0.8333, 0.1667, 0.1139], ["N", 0.1667, 0.6667, 0.1279], ["N", 0.3333, 1.0, 0.1279], ["N", 0.1667, 0.1667, 0.1279], ["N", 0.3333, 0.5, 0.1279], ["N", 0.5, 0.8333, 0.1279], ["N", 0.5, 0.3333, 0.1279], ["N", 0.6667, 0.6667, 0.1279], ["N", 0.8333, 1.0, 0.1279], ["N", 0.6667, 0.1667, 0.1279], ["N", 0.8333, 0.5, 0.1279], ["N", 0.0, 0.8333, 0.1279], ["N", 1.0, 0.3333, 0.1279], ["Ga", 0.1667, 0.6667, 0.1708], ["Ga", 0.3333, 1.0, 0.1708], ["Ga", 0.1667, 0.1667, 0.1708], ["Ga", 0.3333, 0.5, 0.1708], ["Ga", 0.5, 0.8333, 0.1708], ["Ga", 0.5, 0.3333, 0.1708], ["Ga", 0.6667, 0.6667, 0.1708], ["Ga", 0.8333, 1.0, 0.1708], ["Ga", 0.6667, 0.1667, 0.1708], ["Ga", 0.8333, 0.5, 0.1708], ["Ga", 0.0, 0.8333, 0.1708], ["Ga", 1.0, 0.3333, 0.1708], ["N", 0.0, 0.5, 0.1848], ["N", 0.1667, 0.8333, 0.1848], ["N", 0.0, 0.0, 0.1848], ["N", 0.1667, 0.3333, 0.1848], ["N", 0.3333, 0.6667, 0.1848], ["N", 0.3333, 0.1667, 0.1848], ["N", 0.5, 0.5, 0.1848], ["N", 0.6667, 0.8333, 0.1848], ["N", 0.5, 0.0, 0.1848], ["N", 0.6667, 0.3333, 0.1848], ["N", 0.8333, 0.6667, 0.1848], ["N", 0.8333, 0.1667, 0.1848], ["Ga", 0.0, 0.5, 0.2277], ["Ga", 0.1667, 0.8333, 0.2277], ["Ga", 0.0, 0.0, 0.2277], ["Ga", 0.1667, 0.3333, 0.2277], ["Ga", 0.3333, 0.6667, 0.2277], ["Ga", 0.3333, 0.1667, 0.2277], ["Ga", 0.5, 0.5, 0.2277], ["Ga", 0.6667, 0.8333, 0.2277], ["Ga", 0.5, 0.0, 0.2277], ["Ga", 0.6667, 0.3333, 0.2277], ["Ga", 0.8333, 0.6667, 0.2277], ["Ga", 0.8333, 0.1667, 0.2277], ["N", 0.1667, 0.6667, 0.2418], ["N", 0.3333, 1.0, 0.2418], ["N", 0.1667, 0.1667, 0.2418], ["N", 0.3333, 0.5, 0.2418], ["N", 0.5, 0.8333, 0.2418], ["N", 0.5, 0.3333, 0.2418], ["N", 0.6667, 0.6667, 0.2418], ["N", 0.8333, 1.0, 0.2418], ["N", 0.6667, 0.1667, 0.2418], ["N", 0.8333, 0.5, 0.2418], ["N", 0.0, 0.8333, 0.2418], ["N", 1.0, 0.3333, 0.2418], ["H", 0.3333, 1.0, 0.2641], ["H", 0.1667, 0.1667, 0.2641], ["H", 0.3333, 0.5, 0.2641], ["H", 0.5, 0.8333, 0.2641], ["H", 0.6667, 0.6667, 0.2641], ["H", 0.6667, 0.1667, 0.2641], ["H", 0.8333, 0.5, 0.2641], ["H", 0.0, 0.8333, 0.2641], ["H", 1.0, 0.3333, 0.2641], ["O", 0.5135, 0.114, 0.8516], ["O", 0.1679, 0.3469, 0.9582], ["O", 0.1831, 0.9583, 0.8522], ["Lu", 0.6234, 0.7783, 0.7308], ["Ta", 0.2752, 0.9304, 0.6869], ["Ta", 0.841, 0.0117, 0.6808], ["O", 0.7914, 0.3313, 0.8752], ["O", 0.722, 0.9631, 0.7542], ["Ta", 0.3518, 0.1199, 0.8599], ["Ta", 0.3919, 0.3236, 0.787], ["Ta", 0.9299, 0.7725, 0.683], ["O", 0.2463, 0.3778, 0.7934], ["O", 0.856, 0.1087, 0.9004], ["O", 0.8736, 0.1723, 0.9601], ["O", 0.1571, 0.7591, 0.7105], ["O", 0.3304, 0.4923, 0.853], ["O", 0.8833, 0.6461, 0.7144], ["O", 0.3304, 0.1449, 0.6545], ["O", 0.3796, 0.519, 0.9102], ["Ta", 0.5033, 0.8504, 0.6696], ["Ta", 0.9906, 0.8088, 0.8351], ["O", 0.7268, 0.9286, 0.8159], ["O", 0.4148, 0.7265, 0.7547], ["Ta", 0.194, 0.439, 0.8257], ["Ta", 0.3093, 0.7561, 0.7879], ["Ta", 0.7672, 0.1391, 0.7616], ["O", 0.129, 0.9746, 0.7044], ["O", 0.6077, 0.1211, 0.9116], ["O", 0.5783, 0.6775, 0.8551], ["O", 0.0626, 0.8466, 0.9114], ["O", 0.9853, 0.9931, 0.8316], ["O", 0.9074, 0.6563, 0.8603], ["Ta", 0.705, 0.491, 0.7423], ["Ta", 0.1684, 0.0181, 0.9306], ["Ta", 0.0527, 0.682, 0.9327], ["O", 0.1903, 0.3669, 0.6538], ["O", 0.6294, 0.1031, 0.7898], ["O", 0.4037, 0.8685, 0.7047], ["Ta", 0.4808, 0.4913, 0.8765], ["O", 0.0401, 0.2785, 0.8404], ["Lu", 0.034, 0.7284, 0.7565], ["O", 0.1854, 0.6517, 0.9135], ["O", 0.6711, 0.8065, 0.9583], ["O", 0.8486, 0.1612, 0.6577], ["O", 0.365, 0.293, 0.8724], ["O", 0.6236, 0.303, 0.6538], ["O", 0.7855, 0.2416, 0.7283], ["O", 0.0596, 0.7609, 0.8043], ["O", 0.4144, 0.114, 0.7017], ["O", 0.6726, 0.8505, 0.6533], ["O", 0.7726, 0.1469, 0.8383], ["Ta", 0.0966, 0.0694, 0.7349], ["O", 0.2509, 0.1984, 0.7574], ["O", 0.8401, 0.6755, 0.9608], ["O", 0.816, 0.6601, 0.6545], ["O", 0.9549, 0.967, 0.656], ["O", 0.8153, 0.8364, 0.7017], ["O", 0.3291, 0.6376, 0.9619], ["O", 0.655, 0.6125, 0.9033], ["Ta", 0.5142, 0.1869, 0.9369], ["O", 0.3859, 0.6564, 0.6511], ["O", 0.1168, 0.1308, 0.9095], ["O", 0.3669, 0.2114, 0.8182], ["O", 0.6207, 0.469, 0.8555], ["O", 0.6449, 0.3216, 0.9617], ["Ta", 0.6232, 0.705, 0.8168], ["O", 0.2702, 0.8636, 0.7632], ["O", 0.572, 0.0257, 0.6518], ["O", 0.9347, 0.1794, 0.7834], ["Ta", 0.4716, 0.2857, 0.6802], ["O", 0.477, 0.4552, 0.655], ["O", 0.5946, 0.353, 0.9073], ["O", 0.3256, 0.8546, 0.6538], ["O", 0.9731, 0.1126, 0.713], ["O", 0.0334, 0.0375, 0.9583], ["Ta", 0.6747, 0.6518, 0.9437], ["O", 0.4558, 0.6701, 0.701], ["O", 0.3388, 0.0812, 0.9047], ["O", 0.5111, 0.5221, 0.801], ["O", 0.5278, 0.5069, 0.9623], ["O", 0.8828, 0.5611, 0.9147], ["O", 0.0021, 0.919, 0.7575], ["O", 0.3629, 0.354, 0.7018], ["O", 0.1042, 0.8385, 0.6587], ["Ta", 0.718, 0.1282, 0.8811], ["O", 0.3325, 0.1563, 0.9577], ["O", 0.6615, 0.9531, 0.6988], ["O", 0.3713, 0.903, 0.817], ["O", 0.6658, 0.631, 0.749], ["Ta", 0.5651, 0.9759, 0.8252], ["O", 0.0652, 0.3665, 0.9126], ["O", 0.1561, 0.8514, 0.96], ["Ta", 0.0016, 0.1926, 0.9311], ["Ta", 0.2345, 0.5182, 0.9311], ["O", 0.5911, 0.9427, 0.8654], ["O", 0.4923, 0.0374, 0.9607], ["Ta", 0.2715, 0.6755, 0.7243], ["O", 0.0323, 0.5514, 0.962], ["O", 0.943, 0.4619, 0.6568], ["O", 0.1988, 0.5035, 0.7045], ["O", 0.4908, 0.7788, 0.8071], ["O", 0.1892, 0.5978, 0.8141], ["O", 0.6454, 0.3842, 0.7055], ["O", 0.8513, 0.5232, 0.7653], ["Lu", 0.79, 0.3129, 0.6817], ["Ta", 0.3316, 0.4833, 0.6788], ["O", 0.1501, 0.607, 0.757], ["Ta", 0.7544, 0.4738, 0.8832], ["Ta", 0.9074, 0.1008, 0.8217], ["O", 0.8062, 0.7394, 0.8157], ["O", 0.546, 0.3499, 0.7641]]}, "definitions": "The barrier for holes is the channel's valence edge less the insulator's, and that for electrons is the insulator's conduction edge less the channel's. By our own rule, the glass's valence edge passes over one filled level for every 20 anions, which in oxides usually puts it 0.2 to 0.7 eV under the highest, and with nitrogen can put it further. Its conduction edge passes over up to as many empty levels that are spread over fewer than ten atoms.", "run_times": ["r²SCAN and HSE06 on the channel's crystal (4 atoms): 11 s on 16 vCPUs (Intel Xeon).", "melt, quench and vibrations of the glass with PET-MAD, 6 runs (102 atoms): 1,848 to 4,160 s each on 4 vCPUs (AMD EPYC).", "r²SCAN relaxation of the glass in the DFT code, 6 runs (102 atoms): 271 to 751 s each on 16 vCPUs (Intel Xeon).", "levels of the glass in the DFT code, once with HSE06 and twice with dielectric-dependent PBE0, 6 runs (102 atoms): 366 to 1,119 s each on 16 vCPUs (Intel Xeon).", "melt and quench of the insulator on the channel with PET-MAD, 10 runs (279 atoms): 1,160 to 2,276 s each on 16 vCPUs (AMD EPYC).", "r²SCAN relaxation of the stack in the DFT code, 10 runs (369 atoms): 397 to 1,451 s each on 16 vCPUs (Intel Xeon)."]}